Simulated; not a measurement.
{"formula": "NiO", "space_group": "Fm-3m", "property": "relaxed structure and ground state", "method": {"name": "B3LYP", "program": "dft", "in_general": "The crystal is relaxed with density functional theory in a plane-wave PAW code, using B3LYP, a hybrid functional that was fitted to molecules, with a fifth of exact exchange, with spin. DFT starts from a learned potential's guess (PET-MAD or PET-OMat) where that lies near the starting structure, and from the starting structure too where the guess goes far. A few collinear magnetic orders are tried wherever a moment survives, and the relaxation keeps the starting symmetry unless such an order lowers it. All this is at 0 K, for perfectly ordered crystals, without zero-point energy, spin–orbit coupling, a Hubbard U or long-range dispersion forces. Here r²SCAN relaxes each crystal first and searches its magnetic orders. B3LYP then relaxes it again on a coarser k-mesh, and its energy is corrected to the usual mesh by the change that r²SCAN shows between the two. In HSE06, where we tested it, that leaves an error of about 2 meV per atom in an insulator, and up to 20 in a metal. Where both functionals give a crystal no moments and a gap of over 0.15 eV, and r²SCAN shows that the coarser mesh displaces its structure, that is corrected in the same way.", "caveats": ["Elemental Ni's magnetic order and energy are in doubt, since its d orbitals have several states. In our tests in HSE06, a ferromagnet of lower symmetry lay 0.05 eV per atom below the cubic one that was compared."]}, "notes": ["Elemental Ni's magnetic order and energy are in doubt, since its d orbitals have several states. In our tests in HSE06, a ferromagnet of lower symmetry lay 0.05 eV per atom below the cubic one that was compared."], "values": {"volume_Å3_per_atom": 9.39, "density_g_per_cm3": 6.6, "formation_energy_eV_per_atom": -1.424, "band_gap_eV": 4.35, "least_direct_gap_eV": 4.78, "magnetic_order": "antiferromagnetic", "net_spin_moment_μB_per_formula_unit": 0.0, "largest_atomic_spin_moment_μB": 1.64}, "structure": {"cell": {"a": 4.22}, "sites": [["Ni", "4a", 0, 0, 0], ["O", "4b", 0.5, 0.5, 0.5]], "relaxed_in": "B3LYP", "starting_structure": "a measured one from the Crystallography Open Database", "before_relaxation": {"space_group": "Fm-3m", "cell": {"a": 4.177}, "sites": [["Ni", "4a", 0, 0, 0], ["O", "4b", 0.5, 0.5, 0.5]]}}, "measured": ["Measured at an unlisted temperature: a = 4.177 Å (Malingowski et al., Inorganic Chemistry, 2012; COD 4329325). The relaxed volume is 3.1% larger."], "notes_on_the_results": {"notes": ["Relaxed NiO: space group Fm-3m, 2 atoms in the primitive cell, 9.39 Å³ per atom, 6.60 g/cm³", "Neighbours: Ni has 6 O at 2.11 Å [NiO₆ octahedron]. O has 6 Ni at 2.11 Å. The shortest Ni–Ni distance is 2.98 Å.", "Formation energy: −1.424 eV per atom, from ferromagnetic fcc Ni (space group Fm-3m) and O₂ molecules.", "Magnetism: antiferromagnetic, with no net moment. Spins are opposed in half of the Ni–Ni pairs at 2.98 Å and in all at 4.22 Å. The spins form alternating (111) layers, 2.4 Å apart. The pairs that O bridges at over 140° are Ni–O–Ni at 4.22 Å (180°), all opposed. The moments within atomic spheres, whose radii are about 0.4 of each atom's shortest bond and so grow with it, are Ni ±1.64 μB. r²SCAN searched the magnetic orders from seven collinear starts, and its best with opposed spins was then relaxed in B3LYP, as were parallel spins. In B3LYP it lies 119 meV per Ni below them. In r²SCAN itself, the best order with opposed spins lies 168 meV per Ni below parallel spins.", "r²SCAN had relaxed the crystal to 9.02 Å³ per atom.", "Band gap (B3LYP): 4.35 eV, indirect. The least direct gap is 4.78 eV. That is in the zone of the magnetic cell, which is twice as large as the crystal's primitive cell and folds its bands. On this structure r²SCAN's gap is 2.35 eV, and its least direct gap is 2.55 eV."]}, "run_times": {"this_calculation": ["r²SCAN single point, 17 runs: from 1 s (2 atoms, 9×9×9 k-mesh, light settings) to 18 s (2 atoms, 18×18×18 k-mesh, spin-polarised) on 4 vCPUs (Intel Xeon), summing to 90 s.", "r²SCAN relaxation, 2 runs (spin-polarised): 8 s (4 atoms, 256 k-points, 5 steps) and 14 s (2 atoms, 10×10×10 k-mesh, 4 steps) on 4 vCPUs (Intel Xeon).", "B3LYP single point, 3 runs (spin-polarised): from 8 s (2 atoms, 8×8×8 k-mesh) to 44 s (4 atoms, 256 k-points) on 16 vCPUs (Intel Xeon), summing to 69 s.", "PBEsol+U single point, 2 runs (spin-polarised): 1 s (2 atoms, 5×5×5 k-mesh) and 4 s (4 atoms, 64 k-points) on 4 vCPUs (Intel Xeon).", "B3LYP single point, with its SCF unconverged, 2 runs (2 atoms, 8×8×8 k-mesh, spin-polarised): 4 to 16 s each on 16 vCPUs (Intel Xeon).", "B3LYP relaxation, 2 runs (spin-polarised, 5 steps): 35 s (2 atoms, 8×8×8 k-mesh) and 70 s (4 atoms, 256 k-points) on 16 vCPUs (Intel Xeon).", "r²SCAN single point with band energies, 3 runs (4 atoms, 1,323 k-points, spin-polarised): from 8 s (bands at 37 k-points) to 15 s (bands at 156 k-points) on 4 vCPUs (Intel Xeon), summing to 33 s.", "B3LYP single point with band energies (4 atoms, 196 k-points, bands at 5 k-points, spin-polarised): 23 s on 16 vCPUs (Intel Xeon).", "Together these used 68 vCPU-minutes."]}}